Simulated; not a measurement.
{"formula": "SrIr2Al5", "space_group": "Immm", "property": "relaxed structure and formation energy", "method": {"name": "r²SCAN", "program": "dft", "known_error": "On alloys and other crystals with few anions or none in our tests, it missed measured formation enthalpies by 0.05 eV per atom and volumes by 1.5% on average. Its competing phases and elements may have used any of our builds. Put on one zero, their energies agreed within 0.13 meV per atom in nine of ten, but about one magnetic run in fifty ended in another state."}, "notes": ["A learned potential took the relaxation's first steps, and DFT finished it. No distortion of lower symmetry was looked for, except any that an order of spins or orbitals brings, so the crystal may be unstable against one.", "The values with spin–orbit coupling rest on a further run, with no atom moved. All the others leave it out.", "The hull is built from a list of measured and predicted phases of these elements, in the same method. Most of those were relaxed by a learned potential and then loosely by DFT, which in a few left the potential's cell as it was.", "In our tests the cohesive energies of 22 transition metals missed by 0.4 eV per atom on average, and a compound carries its elements' errors in proportion.", "The states at the Fermi level are averaged over about 0.1 eV.", "A label such as Al1 counts that element's sites, in the structure's order.", "The formation energy is relative to fcc Sr (ferromagnetic in r²SCAN, unlike the real metal; the moments lower that metal by about 8 meV per Sr atom), fcc Ir and fcc Al.", "Our list of phases has no other structure of this formula, so none was compared."], "structure": {"cell": {"a": 4.077, "b": 7.322, "c": 10.187}, "sites": [["Sr", "2a", 0, 0, 0], ["Ir", "4j", 0.5, 0, 0.2679], ["Al", "2d", 0.5, 0, 0.5], ["Al", "8l", 0, 0.1897, 0.3351]], "relaxed_in": "r²SCAN", "before_relaxation": {"source": "a calculated one from the Alexandria database", "space_group": "Immm", "cell": {"a": 4.042, "b": 7.399, "c": 10.22}, "sites": [["Sr", "2a", 0, 0, 0], ["Ir", "4j", 0.5, 0, 0.2658], ["Al", "2d", 0.5, 0, 0.5], ["Al", "8l", 0, 0.1912, 0.3397]]}}, "values": {"formation_energy_eV_per_atom": -0.744, "energy_above_hull_meV_per_atom": 31, "cohesive_energy_eV_per_atom": 4.99, "band_gap_eV": 0.0, "states_at_fermi_level_per_eV_per_atom": 0.41, "unenhanced_sommerfeld_coefficient_mJ_per_K2_per_mol_of_atoms": 0.97, "density_g_per_cm3": 6.63, "volume_Å3_per_atom": 19.01, "magnetic_order": "none", "formation_energy_with_spin_orbit_eV_per_atom": -0.736, "band_gap_with_spin_orbit_eV": 0.0, "states_at_fermi_level_with_spin_orbit_per_eV_per_atom": 0.41, "dimensions_of_bonding": 3, "is_polar": false, "nearest_neighbours_Å": {"Ir–Al": 2.36, "Sr–Ir": 3.41}, "neighbours": {"Sr": "4 Ir at 3.41 Å, 14 Al (8 at 3.48, 2 at 3.66 and 4 at 3.69 Å) and 2 Sr at 4.08 Å", "Ir": "7 Al (1 at 2.36, 2 at 2.50 and 4 at 2.56 Å) and 2 Sr at 3.41 Å", "Al1": "2 Ir at 2.36 Å (180° apart), 8 Al at 2.98 Å and 2 Sr at 3.66 Å", "Al2": "3 Ir (1 at 2.50 and 2 at 2.56 Å), 5 Al (1 at 2.78, 2 at 2.82 and 2 at 2.98 Å) and 3 Sr (2 at 3.48 and 1 at 3.69 Å) [1 more Al at 3.36 Å]"}, "lowest_mixture_of_other_formulas": [{"formula": "Sr2Ir3Al9", "space_group": "Cmcm", "share_of_atoms": 0.875, "formation_energy_eV_per_atom": -0.737, "structure_is_by_analogy": true}, {"formula": "IrAl", "space_group": "Pm-3m", "share_of_atoms": 0.125, "formation_energy_eV_per_atom": -1.037, "structure_is_from": "the Materials Project"}], "energy_above_that_mixture_meV_per_atom": 31}, "notes_on_the_results": {"notes": ["The relaxed crystal is itself among the listed phases, one from Alexandria.", "No lower state came from starting with parallel or opposed spins."]}, "run_times": {"relaxation_and_ground_state": ["The learned potential PET-MAD, first guess at the structure, which DFT may not use (8 atoms): 12 s on 4 vCPUs (AMD EPYC).", "r²SCAN single point, 6 runs (8 atoms): from 5 s (72 k-points, spin-polarised) to 15 s (288 k-points, spin-polarised, light settings) on 4 vCPUs (AMD EPYC), summing to 66 s.", "r²SCAN single point, 4 runs (16 atoms, 144 k-points, spin-polarised, light settings): 9 to 13 s each on 16 vCPUs (AMD EPYC), summing to 45 s.", "r²SCAN relaxation, 2 runs (8 atoms): 8 s (288 k-points, 6 steps) and 11 s (576 k-points, 5 steps) on 16 vCPUs (AMD EPYC).", "r²SCAN single point with band energies (8 atoms, 288 k-points, bands at 244 k-points): 9 s on 16 vCPUs (AMD EPYC).", "r²SCAN single point with density of states (8 atoms, 135 k-points, 1,080-point k-mesh for the density of states): 17 s on 4 vCPUs (AMD EPYC).", "r²SCAN+SOC single point with density of states (8 atoms, 135 k-points, 1,080-point k-mesh for the density of states): 16 s on 16 vCPUs (AMD EPYC).", "Together these used 30 vCPU-minutes."]}}